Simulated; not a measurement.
{"series": "Loss of X from Ge(NEtMe)X3 as a radical, in the gas", "what_changes": "the ligand X", "about": "These values are gathered from the members' own records, and the series may have further members that aren't given here. A pair of members is compared in the methods that have both. The methods disagree on it if two put it in opposite orders, each by more than any stated margin, and it's otherwise too close to tell if one is within that margin. Signs are counted likewise. A percentage is null where the mean size is within the margin. Agreement between methods doesn't show that they're right.", "quantities": [{"quantity": "the reaction's enthalpy at 298 K, in kJ/mol", "methods_and_checks": ["Single points, in Gaussian bases, on PBE0-D3(BJ) structures, with shared vibrational and spin–orbit terms. CCSD(T) is in a triple-zeta basis, with MP2's correction to quadruple zeta. A member may never have been made. The check that follows covers only the members that are marked as within it. On 36 measured main-group bond enthalpies (nearly all to H, halogens or alkyls, and none of them to Ga or In), ωB97M-V is off by a mean of 10 kJ/mol (3.1%), and passes the marks that were set beforehand."], "members": [{"member": "GeH3(NEtMe) (X = H)", "note": "It's within the check.", "ωB97M-V": 328.5, "PBE0-D3(BJ)": 314.5, "r²SCAN-D4": 312.8, "ωB97M(2)": 334.3, "CCSD(T)": 336.5}, {"member": "GeMe3(NEtMe) (X = Me)", "note": "It's within the check.", "ωB97M-V": 322.4, "PBE0-D3(BJ)": 311.0, "r²SCAN-D4": 290.3, "ωB97M(2)": 328.2, "CCSD(T)": 324.7}, {"member": "GeCl3(NEtMe) (X = Cl)", "note": "It's within the check.", "ωB97M-V": 369.4, "PBE0-D3(BJ)": 359.3, "r²SCAN-D4": 350.2, "ωB97M(2)": 374.6, "CCSD(T)": 371.8}], "agreement": {"margin": 4.0, "all methods": {"on_each_member's_sign": {"agree": 3, "disagree": 0}, "on_each_pair's_order": {"agree": 2, "disagree": 0, "too_close_to_tell": 1}}, "PBE0-D3(BJ) against ωB97M-V": {"on_each_member's_sign": {"agree": 3, "disagree": 0}, "on_each_pair's_order": {"agree": 2, "disagree": 0, "too_close_to_tell": 1}, "mean_difference": -11.8, "mean_absolute_difference_as_percent_of_the_mean_size": 3.5, "mean_absolute_difference_in_changes_between_members_as_percent_of_their_mean_size": 8.3}, "r²SCAN-D4 against ωB97M-V": {"on_each_member's_sign": {"agree": 3, "disagree": 0}, "on_each_pair's_order": {"agree": 3, "disagree": 0}, "mean_difference": -22.3, "mean_absolute_difference_as_percent_of_the_mean_size": 6.6, "mean_absolute_difference_in_changes_between_members_as_percent_of_their_mean_size": 34.9}, "ωB97M(2) against ωB97M-V": {"on_each_member's_sign": {"agree": 3, "disagree": 0}, "on_each_pair's_order": {"agree": 3, "disagree": 0}, "mean_difference": 5.6, "mean_absolute_difference_as_percent_of_the_mean_size": 1.6, "mean_absolute_difference_in_changes_between_members_as_percent_of_their_mean_size": 1.3}, "CCSD(T) against ωB97M-V": {"on_each_member's_sign": {"agree": 3, "disagree": 0}, "on_each_pair's_order": {"agree": 3, "disagree": 0}, "mean_difference": 4.23, "mean_absolute_difference_as_percent_of_the_mean_size": 1.2, "mean_absolute_difference_in_changes_between_members_as_percent_of_their_mean_size": 12.1}}}, {"quantity": "the length of the bond that breaks, in Å", "methods_and_checks": ["Relaxed in PBE0-D3(BJ), in the DFT code. On 33 measured gas-phase bond lengths, PBE0-D3(BJ) is off by a mean of 0.009 Å (0.5%), and passes the marks that were set beforehand."], "members": [{"member": "GeH3(NEtMe) (X = H)", "PBE0-D3(BJ)": 1.543}, {"member": "GeMe3(NEtMe) (X = Me)", "PBE0-D3(BJ)": 1.957}, {"member": "GeCl3(NEtMe) (X = Cl)", "PBE0-D3(BJ)": 2.146}]}]}